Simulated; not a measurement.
{"formula": "Ba4Zn3Si5", "space_group": "P-6m2", "property": "electric field gradients and quadrupole couplings", "method": {"name": "r²SCAN", "program": "dft", "known_error": "In our tests on 74 crystals, 83 quadrupole couplings of various elements lay typically 10% from the measured ones, and within 25% four times in five, though small ones can be far off."}, "notes": ["The gradients are for atoms at rest. Vzz is the tensor's principal value of largest size. A coupling is the size of eQVzz/h, for the isotope's tabulated quadrupole moment Q (Stone, IAEA, INDC(NDS)-0833, 2021). A site's number counts its element's sites in the structure's order."], "structure": {"cell": {"a": 4.298, "c": 19.923}, "sites": [["Ba", "2g", 0, 0, 0.1247], ["Ba", "2g", 0, 0, 0.3745], ["Zn", "1c", "1/3", "2/3", 0], ["Zn", "2i", "2/3", "1/3", 0.2504], ["Si", "1d", "1/3", "2/3", 0.5], ["Si", "1e", "2/3", "1/3", 0], ["Si", "1f", "2/3", "1/3", 0.5], ["Si", "2h", "1/3", "2/3", 0.2487]], "relaxed_in": "r²SCAN", "starting_structure": "a calculated one, made by putting other elements into a structure from the Materials Project or the Crystallography Open Database and relaxing it with the learned potential PET-OMat"}, "values": {"sites": {"Ba1": {"Vzz_1e21_V_per_m2": -7.93, "asymmetry": 0.0, "isotope": "137Ba", "quadrupole_coupling_size_MHz": 45.3, "highest_NQR_line_MHz": 22.6}, "Ba2": {"Vzz_1e21_V_per_m2": -5.06, "asymmetry": 0.0, "isotope": "137Ba", "quadrupole_coupling_size_MHz": 28.9, "highest_NQR_line_MHz": 14.4}, "Zn1": {"Vzz_1e21_V_per_m2": 11.5, "asymmetry": 0.0, "Vzz_axis": "along c", "isotope": "67Zn", "quadrupole_coupling_size_MHz": 34.0, "highest_NQR_line_MHz": 10.2}, "Zn2": {"Vzz_1e21_V_per_m2": 11.2, "asymmetry": 0.0, "Vzz_axis": "along c", "isotope": "67Zn", "quadrupole_coupling_size_MHz": 33.0, "highest_NQR_line_MHz": 9.91}, "Si1": {"Vzz_1e21_V_per_m2": -3.88, "asymmetry": 0.0}, "Si2": {"Vzz_1e21_V_per_m2": -0.84, "asymmetry": 0.0}, "Si3": {"Vzz_1e21_V_per_m2": -4.18, "asymmetry": 0.0}, "Si4": {"Vzz_1e21_V_per_m2": -0.93, "asymmetry": 0.0}}}, "ground_state": {"method": "r²SCAN", "program": "dft", "energy_above_hull_meV_per_atom": 43, "magnetic_order": "none"}, "notes_on_the_results": {"notes": ["At Ba1, Ba2, Si1, Si2, Si3 and Si4, a coarser mesh of k-points may change the gradient by up to a quarter, or by 0.04 × 10²¹ V/m² where it is small."]}, "run_times": {"this_property": ["r²SCAN single point with electric field gradients (12 atoms, 900 k-points): 21 s on 16 vCPUs (AMD EPYC).", "r²SCAN single point with electric field gradients (12 atoms, 432 k-points): 28 s on 4 vCPUs (AMD EPYC).", "Together these used 7.5 vCPU-minutes."]}}